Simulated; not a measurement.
{"material": "amorphous SiO₂/largely crystalline HfO₂ with an oxide layer of 75% V and 25% Y", "family": "dipole layers between amorphous silica and largely crystalline hafnia", "design": {"dopant": "V", "codopant": "Y", "share": 25}, "added_cations_1e14_per_cm2": {"V": 5.44, "Y": 1.81}, "method": "Learned potentials made this structure. NEP89 quenched the two films, and PET-MAD relaxed them, and then, with every mass set to 25 u, melted the middle of the stack at 5000 K, held it at 3200 K for 4.5 ps, cooled it to 1400 K in 9 ps and then to 100 K, and relaxed it. r²SCAN at 500 eV (PAW, Γ point, dipole correction) then relaxed it for up to 12 steps, towards 0.12 eV/Å. Atoms tagged 0 stayed where the potentials put them, and those tagged 2 moved as one body. The undoped stacks' and crystalline oxides' values were calculated beforehand in the DFT code, with the same PAW files. A threshold shift is the vacuum step of a blank, which is the same stack with a layer of HfO₂, less this stack's.", "check_against_measurements": "This method missed its check: for six elements, differences between mean shifts were 0.32 V off, where 0.25 was allowed and predicting no change gives 0.44. That supports a large change's direction, and not its size. The other quantities are unchecked. No measured shift was compared for V. Measured with Y alone, in other stacks: −0.14 V for 0.1 nm of its oxide, and −0.22 V for 0.7 nm (Zheng et al., IEEE Transactions on Electron Devices, 2022).", "limits": "There is no silicon channel, gate metal or fixed charge, and the layer was put at the interface by hand. The potentials have no explicit long-range electrostatics. PET-MAD's energies favour large dipoles more than r²SCAN's do, so it probably exaggerates differences between layers. The slab's free faces can set its gap. The melt's height is fixed by an assumed volume for each oxide, which the added thickness mostly repeats.", "note": "This is one small glass. Its step scatters from glass to glass by 0.6 to 1.2 V, depending on the layer, so only the mean of many is a prediction. A state's shares are as the DFT code divides it among the atoms, and another division would give other shares.", "zero_of_the_shifts": "The blank only adds HfO₂ to HfO₂, which should shift nothing, yet its vacuum step lies 0.26 ± 0.05 V from that of the stack with no layer, for an unknown cause. So the zero of these shifts is unsure by about that much, and those from the blank were mostly more negative than the measured ones.", "threshold_shift_of_all_cells_V": {"mean": -0.318, "standard_error": 0.074, "cells": 126, "mean_from_the_stack_with_no_layer": -0.05}, "r2SCAN": {"vacuum_step_hafnia_less_silica_eV": -0.965, "slab_gap_eV": 2.102, "highest_filled_state_shares": {"O": 0.96, "Si": 0.0, "Hf": 0.04, "V": 0.0, "Y": 0.0}, "lowest_empty_state_shares": {"O": 0.27, "Si": 0.0, "Hf": 0.04, "V": 0.68, "Y": 0.01}, "threshold_shift_V": -1.034, "largest_force_left_eV_per_angstrom": 0.062, "dopants": {"V": {"effective_coordination_number": 3.85, "oxygen_bond_angstrom": 1.705, "share_of_its_oxygens_on_Si": 0.17, "share_of_its_oxygens_on_Hf": 0.62}, "Y": {"effective_coordination_number": 5.06, "oxygen_bond_angstrom": 2.244, "share_of_its_oxygens_on_Si": 0.0, "share_of_its_oxygens_on_Hf": 0.62}}, "Si_O_Si_bridges": 45, "oxygens_on_one_Si": 6, "O_O_bonds": 0}, "HSE06_on_that_structure": {"vacuum_step_hafnia_less_silica_eV": -1.043, "slab_gap_eV": 3.276}, "structure_from_the_learned_potentials": {"cell_angstrom": [10.5, 10.5, 30.0], "elements": "O O O O Si O O Si O O O Si O O Si O O Si O O O O O O O O O O Si O Si O Si O O Si O Si O O O O Si O Si O O Si O O Si Si Si O O Si O O O O O Si Si O Si Si O Si Si Si O O O O O O O O O O O Hf Hf O Hf Hf O O O O O O O O O O O O O Hf O Hf O Hf O O O Hf O O O O Hf O O O O O Hf O Hf O Hf Hf Hf Hf Hf Hf Hf Hf O O O Hf Hf O O Hf O O O Hf O Hf O O O O V O O V O O V O O O O O O V O V O V O Y O Y", "tags": "10111101010011110011001101001001100010001001010101010111000000010100100111211111222121211122212122222212121112221111221211211111212212222222111211111111111111111111111111", "positions_angstrom": [[1.321, 2.017, 9.996], [8.316, 8.392, 5.551], [8.484, 7.328, 12.264], [7.032, 1.467, 9.811], [1.813, 2.896, 11.286], [0.515, 6.58, 12.319], [6.318, 6.711, 5.372], [4.603, 3.53, 10.278], [1.421, 1.264, 5.626], [7.093, 4.368, 14.126], [6.534, 1.057, 6.051], [5.37, 5.598, 6.064], [3.494, 7.345, 9.435], [4.243, 4.894, 9.533], [1.115, 9.53, 11.332], [1.327, 4.458, 11.141], [9.181, 1.003, 5.692], [1.27, 0.757, 8.923], [1.183, 2.49, 12.712], [9.255, 4.77, 12.664], [0.269, 9.429, 5.827], [5.67, 9.144, 5.859], [10.119, 7.356, 16.104], [3.209, 6.14, 11.9], [2.613, 5.385, 7.667], [8.127, 8.783, 10.01], [7.86, 4.992, 8.228], [8.038, 2.604, 7.409], [5.608, 9.52, 12.028], [3.978, 0.631, 5.827], [2.709, 4.539, 6.283], [9.434, 6.057, 10.253], [3.472, 7.511, 11.062], [3.137, 3.019, 6.58], [5.168, 0.045, 8.124], [8.206, 8.943, 8.451], [1.118, 9.922, 9.759], [0.126, 0.5, 6.21], [1.202, 4.577, 5.691], [2.591, 0.856, 7.996], [3.458, 3.08, 11.359], [9.595, 8.329, 7.873], [6.825, 8.054, 6.134], [4.878, 8.141, 11.56], [2.78, 1.459, 6.495], [4.638, 2.246, 9.282], [8.992, 4.563, 5.889], [9.526, 6.161, 11.872], [10.44, 6.802, 5.898], [6.146, 3.709, 10.808], [10.389, 5.257, 6.371], [8.516, 8.803, 11.572], [3.793, 6.082, 8.508], [7.935, 2.443, 12.149], [8.836, 3.569, 9.966], [7.514, 2.822, 10.594], [3.939, 5.173, 5.395], [8.042, 10.459, 7.886], [7.034, 8.044, 7.762], [0.086, 0.824, 7.822], [4.993, 6.322, 7.465], [9.786, 8.22, 6.257], [7.77, 4.099, 6.879], [10.036, 9.329, 11.694], [9.235, 4.966, 9.098], [5.505, 0.9, 9.498], [6.305, 4.276, 6.22], [5.329, 0.082, 6.501], [1.753, 5.538, 12.281], [7.97, 1.132, 6.774], [10.423, 5.112, 8.006], [5.128, 0.085, 10.875], [8.311, 8.952, 18.236], [5.282, 5.942, 18.177], [5.699, 7.14, 24.573], [9.73, 7.205, 20.898], [6.513, 4.327, 19.89], [4.209, 5.45, 15.116], [0.252, 3.045, 18.32], [2.178, 5.339, 19.801], [8.461, 1.889, 22.811], [1.741, 8.886, 24.2], [4.328, 0.137, 23.1], [4.28, 3.562, 21.012], [9.575, 3.639, 23.1], [1.869, 4.238, 18.049], [5.74, 5.384, 22.618], [8.411, 0.859, 17.022], [1.881, 2.12, 20.261], [3.7, 3.654, 18.582], [8.141, 7.135, 24.626], [2.889, 0.137, 24.624], [3.212, 5.387, 22.812], [1.837, 4.981, 13.821], [0.448, 7.139, 24.572], [8.36, 2.088, 19.517], [5.699, 3.636, 24.575], [0.491, 8.885, 22.615], [2.889, 3.636, 24.628], [1.741, 5.386, 24.2], [8.14, 0.136, 24.624], [6.993, 8.886, 24.201], [9.96, 4.584, 16.157], [1.742, 1.884, 24.2], [4.399, 7.126, 20.817], [0.49, 5.387, 22.614], [4.287, 0.113, 20.842], [6.938, 0.152, 18.23], [5.767, 1.823, 18.75], [3.212, 1.888, 22.811], [8.463, 8.886, 22.811], [8.461, 5.388, 22.81], [4.456, 5.246, 19.941], [9.109, 2.632, 14.715], [9.941, 3.778, 20.913], [7.07, 10.172, 20.246], [8.14, 3.638, 24.627], [5.739, 1.879, 22.618], [8.671, 8.892, 20.276], [0.489, 1.878, 22.616], [9.443, 2.584, 16.76], [5.653, 0.145, 16.407], [6.992, 1.885, 24.202], [5.387, 8.924, 20.548], [1.361, 0.953, 13.954], [6.577, 7.438, 18.071], [10.444, 1.846, 20.331], [0.283, 5.53, 20.523], [4.326, 3.638, 23.104], [3.76, 1.916, 19.987], [2.889, 7.136, 24.625], [5.74, 8.884, 22.617], [9.64, 0.06, 20.98], [9.578, 0.138, 23.099], [6.992, 5.386, 24.202], [3.212, 8.887, 22.81], [0.449, 3.639, 24.57], [4.327, 7.139, 23.101], [5.699, 0.138, 24.573], [0.448, 0.137, 24.572], [7.02, 7.588, 20.066], [4.148, 1.662, 16.359], [3.08, 0.873, 14.977], [9.578, 7.137, 23.098], [7.614, 9.411, 15.008], [7.87, 6.234, 17.034], [7.232, 9.58, 12.166], [5.418, 2.966, 15.885], [9.62, 6.036, 16.946], [5.2, 9.651, 13.633], [0.322, 0.372, 18.8], [8.347, 3.524, 13.471], [2.614, 3.363, 16.153], [2.121, 8.29, 11.362], [7.074, 3.05, 19.001], [1.862, 0.038, 12.306], [5.801, 7.883, 16.057], [7.65, 3.578, 17.445], [2.027, 5.76, 16.699], [10.352, 5.812, 18.532], [0.58, 1.341, 16.274], [2.677, 4.924, 15.345], [1.376, 9.418, 16.941], [1.431, 0.42, 17.552], [10.401, 10.247, 14.279], [5.998, 9.354, 15.205], [3.078, 1.018, 18.051], [9.623, 9.571, 16.03], [5.506, 9.122, 18.493], [6.125, 4.876, 16.07]]}, "structure_after_r2SCAN": {"cell_angstrom": [10.5, 10.5, 30.0], "elements": "O O O O Si O O Si O O O Si O O Si O O Si O O O O O O O O O O Si O Si O Si O O Si O Si O O O O Si O Si O O Si O O Si Si Si O O Si O O O O O Si Si O Si Si O Si Si Si O O O O O O O O O O O Hf Hf O Hf Hf O O O O O O O O O O O O O Hf O Hf O Hf O O O Hf O O O O Hf O O O O O Hf O Hf O Hf Hf Hf Hf Hf Hf Hf Hf O O O Hf Hf O O Hf O O O Hf O Hf O O O O V O O V O O V O O O O O O V O V O V O Y O Y", "tags": "10111101010011110011001101001001100010001001010101010111000000010100100111211111222121211122212122222212121112221111221211211111212212222222111211111111111111111111111111", "positions_angstrom": [[1.313, 2.054, 9.943], [8.316, 8.392, 5.551], [8.468, 7.393, 12.25], [7.037, 1.492, 9.789], [1.795, 2.966, 11.206], [0.523, 6.697, 12.13], [6.318, 6.711, 5.372], [4.605, 3.547, 10.26], [1.421, 1.264, 5.626], [7.12, 4.418, 14.101], [6.534, 1.057, 6.051], [5.37, 5.598, 6.064], [3.473, 7.366, 9.416], [4.252, 4.924, 9.545], [1.131, 9.605, 11.38], [1.366, 4.542, 10.993], [9.181, 1.003, 5.692], [1.27, 0.757, 8.923], [1.077, 2.638, 12.606], [9.266, 4.863, 12.582], [0.269, 9.429, 5.827], [5.67, 9.144, 5.859], [9.889, 7.663, 16.002], [3.215, 6.214, 11.854], [2.613, 5.385, 7.667], [8.13, 8.838, 10.013], [7.86, 4.992, 8.228], [8.038, 2.604, 7.409], [5.604, 9.594, 11.971], [3.978, 0.631, 5.827], [2.709, 4.539, 6.283], [9.364, 6.118, 10.195], [3.516, 7.587, 11.036], [3.137, 3.019, 6.58], [5.168, 0.045, 8.124], [8.206, 8.943, 8.451], [1.125, 9.947, 9.793], [0.126, 0.5, 6.21], [1.202, 4.577, 5.691], [2.591, 0.856, 7.996], [3.446, 3.094, 11.322], [9.595, 8.329, 7.873], [6.825, 8.054, 6.134], [4.959, 8.17, 11.505], [2.78, 1.459, 6.495], [4.657, 2.292, 9.229], [8.992, 4.563, 5.889], [9.514, 6.257, 11.796], [10.44, 6.802, 5.898], [6.147, 3.73, 10.792], [10.389, 5.257, 6.371], [8.514, 8.876, 11.574], [3.793, 6.082, 8.508], [7.926, 2.487, 12.132], [8.85, 3.579, 9.966], [7.512, 2.845, 10.572], [3.939, 5.173, 5.395], [8.042, 10.459, 7.886], [7.034, 8.044, 7.762], [0.086, 0.824, 7.822], [4.993, 6.322, 7.465], [9.786, 8.22, 6.257], [7.77, 4.099, 6.879], [10.043, 9.364, 11.702], [9.235, 4.966, 9.098], [5.508, 0.94, 9.46], [6.305, 4.276, 6.22], [5.329, 0.082, 6.501], [1.738, 5.626, 12.147], [7.97, 1.132, 6.774], [10.423, 5.112, 8.006], [5.107, 0.142, 10.829], [8.057, 9.307, 18.162], [5.016, 6.302, 18.066], [5.349, 7.539, 24.428], [9.421, 7.562, 20.743], [6.261, 4.687, 19.729], [4.019, 5.771, 15.024], [0.005, 3.352, 18.169], [1.922, 5.716, 19.68], [8.112, 2.288, 22.665], [1.392, 9.284, 24.054], [3.978, 0.536, 22.954], [4.0, 3.968, 20.886], [9.225, 4.038, 22.954], [1.605, 4.59, 17.95], [5.39, 5.782, 22.472], [8.187, 1.184, 16.918], [1.603, 2.562, 20.116], [3.443, 4.021, 18.467], [7.791, 7.534, 24.48], [2.539, 0.535, 24.478], [2.863, 5.786, 22.666], [1.721, 5.088, 13.692], [0.098, 7.537, 24.426], [8.102, 2.439, 19.371], [5.349, 4.035, 24.429], [0.141, 9.284, 22.469], [2.539, 4.035, 24.482], [1.391, 5.785, 24.054], [7.79, 0.535, 24.478], [6.644, 9.284, 24.055], [9.664, 4.891, 15.987], [1.392, 2.283, 24.054], [4.067, 7.525, 20.676], [0.14, 5.786, 22.468], [3.956, 0.492, 20.714], [6.692, 0.493, 18.121], [5.512, 2.184, 18.577], [2.862, 2.287, 22.665], [8.114, 9.285, 22.665], [8.111, 5.786, 22.664], [4.16, 5.64, 19.821], [9.23, 2.742, 14.577], [9.645, 4.171, 20.751], [6.755, 10.546, 20.134], [7.79, 4.037, 24.481], [5.39, 2.277, 22.472], [8.366, 9.268, 20.208], [0.139, 2.276, 22.47], [9.228, 2.878, 16.65], [5.462, 0.484, 16.283], [6.642, 2.284, 24.056], [5.052, 9.311, 20.406], [1.166, 1.166, 13.937], [6.321, 7.768, 17.998], [10.169, 2.231, 20.216], [0.015, 5.916, 20.402], [3.977, 4.037, 22.958], [3.483, 2.313, 19.891], [2.539, 7.535, 24.479], [5.39, 9.283, 22.471], [9.313, 0.464, 20.846], [9.228, 0.536, 22.953], [6.642, 5.785, 24.056], [2.862, 9.285, 22.664], [0.099, 4.037, 24.424], [3.977, 7.537, 22.955], [5.35, 0.536, 24.427], [0.098, 0.536, 24.426], [6.711, 7.961, 19.988], [3.956, 2.001, 16.31], [2.878, 1.139, 14.984], [9.228, 7.536, 22.952], [7.444, 9.74, 14.968], [7.64, 6.562, 16.976], [7.222, 9.655, 12.158], [5.172, 3.337, 15.773], [9.376, 6.334, 16.818], [5.085, 9.847, 13.515], [0.12, 0.682, 18.742], [8.372, 3.616, 13.394], [2.396, 3.653, 16.085], [2.255, 8.461, 11.442], [6.816, 3.407, 18.849], [1.764, 0.186, 12.353], [5.616, 8.205, 15.961], [7.414, 3.9, 17.29], [1.765, 6.047, 16.527], [10.155, 6.078, 18.373], [0.357, 1.554, 16.23], [2.503, 5.183, 15.242], [1.224, 9.681, 16.942], [1.254, 0.7, 17.513], [10.262, 10.393, 14.241], [5.827, 9.669, 15.122], [2.88, 1.359, 17.994], [9.453, 9.879, 16.026], [5.243, 9.47, 18.359], [5.978, 5.206, 15.885]]}, "run_times": ["melt and quench of 2 cells with the learned potential PET-MAD, 64 runs (170 atoms): 2,615 to 6,395 s each on 4 vCPUs (AMD EPYC, Intel Xeon).", "r²SCAN relaxation, 128 runs (170 atoms): 99 to 728 s each on 16 vCPUs (AMD EPYC, Intel Xeon).", "HSE06 single point, 4 runs (170 atoms): 606 to 1,028 s each on 16 vCPUs (AMD EPYC, Intel Xeon)."]}